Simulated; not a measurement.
{"formula": "Ba2ZnBi2", "space_group": "Ibam", "property": "point defect", "of": {"defect": "K on Ba's site"}, "method": {"name": "HSE06 supercell at one k-point, with the atoms held where r²SCAN+rVV10 left them after a search in PBEsol, and corrected for its size", "program": "VASP 6.6.1, with our DFT code for the band gap and the permittivities, and pydefect 0.10.1 for the correction"}, "notes": ["Charges from +1 to −1 were calculated, in a supercell of 50 atoms whose images lie 13.4 Å apart. There, at one mean-value k-point, away from Γ, VASP relaxed eight defect structures with PBEsol, and then, with r²SCAN+rVV10, the best at each charge that the defect held. A relaxation stops, often at its first step in the second functional, once it is predicted to gain under 4 meV more in the first or 8 meV in the second, and that gain is counted. One that runs out of steps may have up to 50 meV left. The size correction (after Kumagai and Oba) uses a static permittivity of 17 to 26 by axis.", "Only the nearest neighbours are listed, so longer bonds may be left out.", "A shallow level's depth isn't the hybrid's own, since the model takes its mass and permittivity from the study in r²SCAN.", "The remaining notes are on the crystal's structure and ground state.", "Without spin–orbit coupling, the gap in r²SCAN+rVV10 of a compound of Pb, Bi or Po can be far wider than the real one, as it is in PbTe and Bi₂Te₃.", "With spin–orbit coupling a gap in r²SCAN+rVV10 is usually too narrow, so it needn't be nearer the real one than the gap without."], "caution": "Some of these results are doubtful; see the notes after them.", "values": {"host_band_gap_eV": 0.55, "stable_charges": [0, -1], "transition_levels": [{"charges": "0/-1", "above_valence_band_eV": 0.01, "below_conduction_band_eV": 0.54, "kind": "shallow acceptor"}]}, "structure": {"cell": {"a": 7.299, "b": 14.372, "c": 7.096}, "sites": [["Ba", "8j", 0.207, 0.3647, 0], ["Zn", "4a", 0, 0, 0.25], ["Bi", "8j", 0.2088, 0.1129, 0]], "relaxed_in": "r²SCAN+rVV10", "starting_structure": "a measured one from the Crystallography Open Database"}, "ground_state": {"method": "r²SCAN+rVV10", "program": "our DFT code", "energy_above_hull_meV_per_atom": 0, "magnetic_order": "none"}, "notes_on_the_results": {"notes": ["VASP then ran HSE06 on two of the defect's structures and on the perfect cell, with the atoms held. Those are the states that were stable in r²SCAN or might become so, and the hybrid hasn't tested any other charge. The valence-band top is the perfect cell's highest level, moved by r²SCAN's step from its k-point to the true top, and the gap of 0.6 eV is HSE06's by our DFT code. Spin–orbit coupling is left out, and may narrow that gap by up to about 1 eV.", "As the Fermi level rises through the gap, the defect's charge goes from 0 to −1. (0/−1) is shallow: no deeper state of its hole was found, and a hydrogen-like model with a calculated band mass of 0.34 free-electron masses binds it by roughly 0.011 eV. No positive state was found to be stable in the gap.", "Counting from the valence-band top, the study from r²SCAN+rVV10's energies, in the same gap, has (0/−1) shallow, about 0.011 eV from the valence-band top by a hydrogen-like model.", "At a charge of −1, it has 2 Zn at 3.37 Å, 6 Bi at 3.58 to 3.76 Å and 2 Ba at 4.54 Å, where Ba had 2 Zn at 3.39 Å, 6 Bi at 3.62 to 3.68 Å and 2 Ba at 4.66 Å.", "In HSE06 some of the charge is in a band at a charge of 0, so that state is left out.", "These further numbers aren't settled. A state at a charge of 0 isn't counted, since some of the charge is in a band. If it is counted, then by HSE06's own states, at 0 and −1, (0/−1) lies 0.03 eV inside the valence band. The energy of so spread a hole depends on the cell. At its one k-point, the perfect crystal's highest filled level lies 0.19 eV below the valence-band top, and the hole gains up to 0.07 eV by exchange with itself.", "The remaining notes are on the crystal's structure and ground state.", "Spin–orbit coupling takes the ground state's density of states at the Fermi level from 0.00 to 0.07 per eV per atom."], "on_the_method": {"known_error": "Only two deep acceptors' levels were checked, which were 0.06 and 0.13 eV deeper than measured."}}, "run_times": {"this_property": ["Our DFT code, r²SCAN single point, 2 runs (10 atoms): 9 s (32 k-points) and 12 s (120 k-points) on 4 vCPUs (AMD EPYC).", "Our DFT code, r²SCAN single point with band energies (10 atoms, 72 k-points, bands at 80 k-points): 10 s on 16 vCPUs (AMD EPYC).", "Our DFT code, r²SCAN single point with band energies (10 atoms, 72 k-points, bands at 22 k-points): 17 s on 4 vCPUs (AMD EPYC).", "Our DFT code, HSE06 single point with band energies (10 atoms, 48 k-points, bands at 2 k-points): 96 s on 16 vCPUs (Intel Xeon).", "Our DFT code, r²SCAN single point with band energies (10 atoms, 48 k-points, bands at 4 k-points): 13 s on 4 vCPUs (Intel Xeon Platinum 8488C).", "Our DFT code, r²SCAN DFPT Γ-point phonons, permittivity and Born charges with their ground state (10 atoms, 120 k-points, 7×7×7 k-mesh for the density and further k-points of its own for the field's response): 11 s on one H100 GPU.", "pydefect, finite-size charge corrections, 8 runs: 2 to 3 s each on 4 vCPUs (Intel Xeon), summing to 18 s.", "Its runs, timed or not, include those on the perfect crystal, and the semilocal search for the defect's structures."]}}